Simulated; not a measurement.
{"material": "amorphous Si₅₀Na₃₅K₁₅ oxide", "nominal_atomic_percent": {"K": 6.67, "Na": 15.56, "O": 55.56, "Si": 22.22}, "how_its_cells_were_made": "The learned potential PET-MAD-S 1.6 cooled 6 melts of about 99 atoms (starting temperature 3500 to 3800 K) at 76 to 84 K/ps, with its pressure corrected to DFT's, to 45% of their starting temperature, and then to 300 K in a few ps. VASP, in r²SCAN+rVV10 without spin, then relaxed each glass's atoms and volume at 0 K. Springs kept the hot anions from pairing. So fast a quench leaves more disorder than a real glass has, and the composition may really crystallise or unmix.", "cell": "Number 2 of 6. One cell's values scatter about the glass's.", "atoms_in_the_cell": {"K": 6, "Na": 16, "O": 55, "Si": 22}, "structure": {"method": "A learned potential's quench, last relaxed in r²SCAN+rVV10 by our DFT code.", "cubic_cell_side_angstrom": 11.275, "positions_angstrom": {"K": [[5.28, 9.42, 11.05], [0.08, 6.08, 2.59], [4.72, 0.27, 2.31], [10.51, 1.65, 1.89], [2.63, 2.94, 7.26], [2.03, 5.1, 10.39]], "Na": [[10.45, 10.26, 4.68], [8.86, 1.29, 7.31], [3.05, 7.46, 1.82], [3.84, 7.87, 8.64], [5.96, 2.73, 5.25], [1.5, 6.33, 7.27], [10.38, 8.82, 1.06], [10.14, 6.84, 10.43], [4.91, 4.23, 9.28], [4.55, 4.18, 1.88], [0.53, 3.11, 4.83], [10.53, 8.3, 8.07], [6.49, 5.98, 4.67], [1.61, 10.19, 7.83], [7.28, 3.58, 7.45], [9.74, 5.29, 6.48]], "O": [[5.79, 1.19, 11.24], [7.31, 9.27, 2.05], [1.5, 1.01, 8.48], [1.94, 0.3, 2.01], [8.3, 10.33, 8.35], [7.99, 5.07, 2.95], [3.09, 0.37, 4.35], [0.01, 5.3, 8.53], [1.44, 8.33, 9.06], [9.72, 10.46, 2.48], [9.38, 4.6, 10.19], [10.26, 0.53, 9.08], [7.77, 4.29, 5.41], [5.09, 3.92, 6.95], [0.49, 0.91, 4.19], [7.93, 2.37, 1.06], [9.76, 9.41, 10.3], [8.17, 0.42, 10.58], [0.5, 8.88, 6.14], [3.38, 0.47, 11.12], [6.41, 6.81, 2.0], [0.82, 7.28, 0.27], [7.23, 5.0, 0.45], [3.6, 5.8, 7.97], [4.59, 1.64, 8.99], [3.93, 3.16, 11.04], [1.9, 4.74, 5.43], [6.61, 1.34, 7.15], [9.52, 3.37, 7.8], [1.71, 9.71, 0.13], [3.09, 9.47, 5.87], [4.09, 0.45, 6.79], [7.01, 5.44, 9.19], [6.82, 9.18, 6.59], [3.34, 7.71, 10.8], [8.68, 6.94, 7.7], [1.44, 9.69, 3.8], [6.66, 8.15, 8.93], [8.54, 2.56, 3.56], [8.03, 10.16, 4.47], [5.89, 2.66, 2.93], [7.3, 0.47, 2.59], [2.1, 7.27, 4.66], [7.26, 2.99, 9.96], [4.69, 8.89, 2.24], [4.27, 5.89, 5.29], [0.05, 2.92, 9.73], [2.96, 5.45, 2.97], [9.08, 6.82, 1.23], [5.39, 10.54, 4.85], [6.04, 6.43, 7.04], [0.72, 0.87, 11.06], [10.22, 4.49, 4.29], [5.65, 10.53, 8.55], [6.35, 8.17, 4.22]], "Si": [[4.34, 1.7, 10.61], [9.19, 10.73, 9.71], [1.65, 0.04, 3.59], [6.65, 9.53, 5.05], [7.31, 1.71, 11.0], [1.81, 8.19, 10.63], [5.33, 0.74, 7.85], [4.67, 5.45, 6.84], [1.73, 8.76, 5.14], [1.92, 11.25, 0.4], [8.2, 10.41, 2.81], [6.9, 9.56, 8.14], [7.2, 6.74, 8.15], [0.37, 1.34, 9.51], [8.69, 4.13, 4.13], [7.81, 6.0, 1.64], [10.4, 4.05, 8.94], [2.79, 5.72, 4.53], [3.92, 10.81, 5.47], [7.79, 4.53, 10.3], [7.33, 2.11, 2.58], [6.09, 8.29, 2.58]]}}, "density": {"method": "The volume that VASP's r²SCAN+rVV10 gave after the learned potential's quench.", "known_error": "It was 4% from the measured density (root mean square) in 45 oxide glasses and dense films.", "g_per_cm3": 2.43}, "thermal_conductivity": {"method": "Calculated by the harmonic theory of Allen and Feldman, in r²SCAN+rVV10 without spin, by our plane-wave PAW DFT code. That relaxed the cell's atoms again at its volume, to 0.003 eV/Å, and found its force constants by perturbation theory, at 500 eV and Γ. They were interpolated to 4×4×4 wavevectors, with the long-ranged forces of the Born charges. A mode's diffusivity sums its couplings to the others by the heat flux, and we gave that sum's delta function a Gaussian's standard deviation of 1.1 meV, which is four spacings of the lower half of the modes. The modes have Bose–Einstein statistics, and the structure is frozen at every temperature. Anharmonicity, the long free paths of sound waves, any electrons' heat and a film's interfaces are left out.", "known_error": "It usually reads low, and it failed its check on films. For about 55 bulk oxide glasses at room temperature, it gave a median 0.8 of the measured value, and 0.65 to 1.1 for eight in ten. About a quarter of those were measured as diffusivities, which we multiplied by our own heat capacities. For 19 oxide and nitride films the median was 0.8 too, but that range was 0.5 to 1.6, and it predicted the changes between one laboratory's films no better than assuming none. In–Zn and In–Ga–Zn oxides read 0.45 to 0.75, and no oxide of Hf or Zr could be checked. Other temperatures are nearly unchecked, and the cold values can be much lower still, as Si₃N₄'s was at 100 K.", "at_300_k_w_per_m_k": 0.738, "along_x_y_and_z_at_300_k_w_per_m_k": [0.639, 0.818, 0.755], "by_temperature_w_per_m_k": {"100 K": 0.433, "150 K": 0.56, "200 K": 0.64, "250 K": 0.696, "300 K": 0.738, "400 K": 0.795, "500 K": 0.832, "600 K": 0.856}}, "dielectric_response": {"method": "Perturbation theory in r²SCAN+rVV10 by our DFT code, on a shifted 2×2×2 mesh, with the ions' part from the harmonic modes at Γ. One soft mode can dominate that part in a cell.", "known_error": "These weren't themselves checked against measurements. In 356 oxide cells both constants were a median 2% above those of a method in VASP, whose static constant erred by about 25% against measured oxides. That one was 1.6 to 1.8 times too high for five of nine films with much La or Zr, and only 0.4 to 0.6 of the four highest measured constants, those of Nb₂O₅, SrTa₂O₆, LaLuO₃ and a bismuth borate.", "electronic_dielectric_constant": 2.27, "static_dielectric_constant": 6.37, "mean_born_charges_e": {"K": 1.15, "Na": 1.04, "O": -1.62, "Si": 2.99}}, "run_times": ["r²SCAN+rVV10 relaxation, perturbation theory with a field and Allen–Feldman sums in our DFT code (99 atoms): 455 s on 16 vCPUs (AMD EPYC)."]}